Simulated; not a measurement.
{"formula": "La3FeZn", "space_group": "C2/m", "property": "relaxed structure and formation energy", "method": {"name": "r²SCAN", "program": "dft", "known_error": "On magnetic metals in our tests, it missed measured formation enthalpies by 0.08 eV per atom and volumes by 2% on average. Its competing phases and elements may have used any of our builds. Put on one zero, their energies agreed within 0.13 meV per atom in nine of ten, but about one magnetic run in fifty ended in another state."}, "notes": ["A learned potential took the relaxation's first steps, and DFT finished it. No distortion of lower symmetry was looked for, except any that an order of spins or orbitals brings, so the crystal may be unstable against one.", "The hull is built from a list of measured and predicted phases of these elements, in the same method. Most of those were relaxed by a learned potential and then loosely by DFT, which in a few left the potential's cell as it was.", "In our tests the cohesive energies of 22 transition metals missed by 0.4 eV per atom on average, and a compound carries its elements' errors in proportion.", "The states at the Fermi level are averaged over about 0.1 eV.", "A label such as La1 counts that element's sites, in the structure's order.", "Our list of phases has no other structure of this formula, so none was compared.", "r²SCAN puts the magnetic metals Cr, Fe and Co too low in energy beside many of their compounds, so one that has been made can seem unstable, most of all where that element is among its competing phases. In our tests, the formation energies of CoSb, Co₂P, Zr₂Co, HfCo₂, FeGe, FeSi and Cr₃Si lay about 0.1 to 0.2 eV per atom above measured ones, but those of Pt's alloys with Cr or Fe (CrPt₃, FePt, FePt₃ and Fe₃Pt) lay about as far below.", "r²SCAN can give a metal moments that are too large, or that the real one lacks, and can choose the wrong order."], "caution": "Some of these results are doubtful; see the notes after them.", "values": {"formation_energy_eV_per_atom": -0.019, "energy_above_hull_meV_per_atom": 126, "cohesive_energy_eV_per_atom": 3.61, "band_gap_eV": 0.0, "states_at_fermi_level_per_eV_per_atom": 0.92, "unenhanced_sommerfeld_coefficient_mJ_per_K2_per_mol_of_atoms": 2.17, "density_g_per_cm3": 6.3, "volume_Å3_per_atom": 28.38, "magnetic_order": "antiferromagnetic", "kind_of_order_is_decided_in_this_method": false, "net_moment_μB_per_formula_unit": 0.0, "dimensions_of_bonding": 3, "is_polar": false, "nearest_neighbours_Å": {"Fe–Fe": 2.39, "La–Fe": 2.98, "La–Zn": 3.17}, "neighbours": {"La1": "4 Zn (2 at 3.17 and 2 at 3.29 Å), 1 Fe at 3.52 Å and 9 La at 3.77 to 3.97 Å", "La2": "3 Fe (2 at 3.02 and 1 at 3.33 Å), 3 Zn (2 at 3.25 and 1 at 3.56 Å) and 8 La at 3.73 to 3.97 Å", "La3": "3 Fe (2 at 2.98 and 1 at 3.06 Å), 1 Zn at 3.33 Å and 9 La at 3.43 to 3.86 Å", "Fe": "2 Fe at 2.39 Å (104° apart) and 7 La at 2.98 to 3.52 Å", "Zn": "8 La at 3.17 to 3.56 Å and 1 Zn at 3.52 Å"}, "lowest_mixture_of_other_formulas": [{"formula": "La2Zn", "space_group": "I4/mmm", "share_of_atoms": 0.6, "formation_energy_eV_per_atom": -0.242, "structure_is_by_analogy": true}, {"formula": "Fe", "share_of_atoms": 0.2}, {"formula": "La", "share_of_atoms": 0.2}], "energy_above_that_mixture_meV_per_atom": 126}, "structure": {"cell": {"a": 16.718, "b": 3.767, "c": 9.015, "beta": 88.45}, "sites": [["La", "4i", 0.0509, 0, 0.3038], ["La", "4i", 0.24, 0, 0.6913], ["La", "4i", 0.4018, 0, 0.0596], ["Fe", "4i", 0.219, 0, 0.0599], ["Zn", "4i", 0.4029, 0, 0.4293]], "relaxed_in": "r²SCAN", "before_relaxation": {"source": "a calculated one from the Alexandria database", "space_group": "C2/m", "cell": {"a": 16.6, "b": 3.845, "c": 8.707, "beta": 91.4}, "sites": [["La", "4i", 0.0486, 0, 0.3008], ["La", "4i", 0.2466, 0, 0.6971], ["La", "4i", 0.3986, 0, 0.0474], ["Fe", "4i", 0.2216, 0, 0.0466], ["Zn", "4i", 0.4021, 0, 0.4249]]}}, "notes_on_the_results": {"notes": ["The formation energy is relative to double hcp La, ferromagnetic bcc Fe and hcp Zn.", "The magnetic order is undecided, since the lowest states are too close to rank with confidence.", "In its magnetic order, a distortion shifts atoms by up to 0.04 Å, which is averaged out in the structure that is given."]}, "run_times": {"relaxation_and_ground_state": ["The learned potential PET-OMat, first guess at the structure, which DFT may not use (10 atoms): 11 s on 4 vCPUs (AMD EPYC).", "r²SCAN single point, 2 runs (10 atoms): 47 s (36 k-points, spin-polarised) and 53 s (144 k-points, light settings) on 4 vCPUs (Intel Xeon).", "r²SCAN single point, 18 runs (spin-polarised): from 13 s (10 atoms, 150 k-points, light settings) to 5.6 min (40 atoms, 80 k-points) on 16 vCPUs, summing to 19 min.", "r²SCAN relaxation, 3 runs (spin-polarised): from 2.0 min (20 atoms, 80 k-points, 6 steps) to 5.2 min (40 atoms, 40 k-points, 5 steps) on 16 vCPUs (Intel Xeon), summing to 9.7 min.", "r²SCAN relaxation (40 atoms, 40 k-points, spin-polarised, 7 steps): 2.2 h on 32 vCPUs (Intel Xeon).", "r²SCAN single point, 2 runs (40 atoms, 80 k-points, spin-polarised): 58 to 85 min each on 32 vCPUs (Intel Xeon).", "r²SCAN single point with band energies (40 atoms, 80 k-points, bands at 83 k-points, spin-polarised): 4.3 min on 16 vCPUs (AMD EPYC).", "Together these used 157 vCPU-hours."]}}